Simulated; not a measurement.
{"material": "amorphous Zr₅₉Hf₃₁Nb₁₀ oxide", "family": "amorphous high-κ oxides", "design": {"base": "Zr", "second": "Hf", "second_percent": 31, "third": "Nb", "third_percent": 10, "fourth": null, "fourth_percent": 0, "nitrogen": 0}, "nominal_atomic_percent": {"Hf": 10.16, "Nb": 3.28, "O": 67.21, "Zr": 19.34}, "method": "One cell of this glass, which learned potentials quenched from the melt and DFT then relaxed. One cell's values scatter about the glass's. Springs kept the hot anions from pairing. So fast a quench leaves more disorder than a real glass has, and the composition may really crystallise or unmix. VASP then calculated the cells in r²SCAN+rVV10 at one k-point, without spin. A cell counts as relaxed if no force is over 0.15 eV/Å. A learned potential proposes how the ions follow a strain or a field, and directions in which it slides are pinned. That can leave one cell's modulus a fifth too high. The moduli are Voigt's averages, an upper bound. Neighbours are counted within 1.32 times the cation's usual distance to its three nearest anions, and their means are over the cations. The mean bond length averages each kind of bond's median. The formation energy is from the elements' crystals and molecules, whose runs had their own cutoff and k-meshes, with no correction. The electrons' responses are plain r²SCAN's. The spectrum is of independent electrons on a finer mesh, with the empty bands raised by HSE06's shift. Tauc's line is fitted where α is 30,000 to 200,000 per cm, and no gap is given where it ends well below the cells' lowest transitions. The index is at 633 nm, from ε∞ in a finite field, with that spectrum's dispersion.", "check_against_measurements": {"summary": "Against measurements on dense films and bulk glasses of oxides and oxynitrides, this method's mean error, and its root-mean-square error in a change, were: density 1% low and 5% (45 cases); Young's modulus 18% low and 21% (29 cases); index 1% high and 3% (34 cases); dielectric constant κ 3% low and 37% (76 cases); Tauc gap 13% low and 23% (31 cases, and 1 with no value). Over amorphous materials of all sorts, they were 1% high and 2% for 50 bond lengths, and 1% high and 13% for 53 coordination numbers. No formation energy or thermal conductivity was compared.", "properties": {"density": {"bar": "met", "least_change_taken_as_resolved": "12%"}, "Young's modulus": {"bar": "missed, with an error in a change of 21% (23% among films), against a bar of 11% and 64% for predicting no change", "least_change_taken_as_resolved": "26%"}, "refractive index": {"bar": "missed, with an error in a change of 4.1% among films, against a bar of 3.5% and 19% for predicting no change", "least_change_taken_as_resolved": "7%"}, "dielectric constant κ": {"bar": "missed, with an error in a change of 37% (45% among films), against a bar of 15% and 90% for predicting no change", "least_change_taken_as_resolved": "57%"}, "Tauc gap": {"bar": "missed, with an error in a change of 23%, against a bar of 9% and 39% for predicting no change", "least_change_taken_as_resolved": "26%"}, "mean bond length": {"bar": "missed, with an error in a change of 2.7% among films, against a bar of 2% and 22% for predicting no change", "least_change_taken_as_resolved": "4%"}, "mean coordination number": {"bar": "missed, with an error in a change of 13% (15% among films), against a bar of 10% and 69% for predicting no change", "least_change_taken_as_resolved": "17%"}}}, "known_limit": "In the comparison with measurements, five of nine films with much La or Zr had a calculated κ of 1.6 to 1.8 times the measured one, though two of LaLuO₃ had a third too little. So a rise in κ that comes from adding either may not be real.", "atoms_in_the_cell": {"Hf": 11, "Nb": 2, "O": 67, "Zr": 20}, "density_g_per_cm3": 6.948, "youngs_modulus_gpa": 164.879, "mean_coordination": 6.667, "mean_bond_length_angstrom": 2.124, "formation_energy_ev_per_atom": -3.64, "static_dielectric_constant": 23.245, "refractive_index": 2.201, "tauc_gap_ev": 4.691, "bulk_modulus_gpa": 143.451, "shear_modulus_gpa": 63.006, "electronic_dielectric_constant": 4.674, "hse06_gap_between_levels_at_gamma_ev": 4.474, "failures": [], "structure_from_the_learned_potential": {"cubic_cell_side_angstrom": 10.668, "positions_angstrom": {"Hf": [[5.645, 2.596, 2.966], [6.326, 4.674, 0.488], [9.802, 1.468, 2.178], [8.107, 7.765, 2.055], [9.717, 0.462, 7.617], [8.795, 2.756, 9.711], [8.478, 4.122, 3.615], [1.753, 3.575, 8.775], [7.327, 7.536, 9.454], [9.905, 5.658, 8.157], [4.244, 9.36, 9.918]], "Nb": [[1.286, 8.495, 2.2], [3.437, 4.967, 5.192]], "O": [[6.639, 3.114, 9.629], [0.788, 6.86, 0.64], [0.484, 4.192, 7.269], [8.303, 4.307, 0.35], [1.32, 9.411, 0.452], [6.177, 5.757, 9.211], [4.477, 9.076, 3.706], [2.748, 1.783, 8.797], [2.344, 5.474, 9.127], [2.627, 9.688, 8.746], [10.223, 4.368, 4.708], [0.884, 1.46, 1.04], [4.813, 10.429, 6.585], [7.379, 9.228, 3.067], [8.548, 7.107, 4.814], [2.289, 9.336, 5.695], [5.739, 8.634, 8.752], [3.322, 7.485, 7.168], [6.588, 6.798, 3.243], [4.474, 5.527, 1.372], [7.44, 4.495, 5.363], [4.407, 4.038, 8.864], [4.778, 3.561, 4.638], [0.06, 1.817, 8.898], [10.415, 6.939, 6.499], [8.004, 2.138, 3.404], [3.758, 7.322, 10.088], [8.146, 6.767, 7.651], [2.355, 1.302, 5.513], [9.623, 0.027, 3.643], [2.028, 10.114, 2.937], [10.507, 1.455, 6.062], [5.203, 2.991, 0.974], [2.893, 3.676, 6.617], [3.463, 0.437, 0.328], [0.117, 9.944, 8.938], [8.211, 9.299, 8.236], [0.58, 8.2, 3.953], [9.225, 5.981, 2.652], [10.029, 8.496, 1.781], [5.998, 0.696, 2.293], [2.619, 3.476, 0.168], [8.843, 1.38, 0.472], [5.627, 2.188, 7.36], [0.482, 7.349, 8.732], [6.754, 4.277, 2.521], [1.875, 5.973, 5.241], [6.339, 8.139, 6.049], [10.632, 4.238, 9.792], [8.066, 1.322, 8.297], [10.465, 9.538, 6.39], [4.452, 6.549, 4.513], [5.177, 5.394, 6.682], [0.748, 1.88, 3.614], [2.344, 3.854, 4.046], [5.73, 1.227, 4.651], [4.851, 9.0, 1.15], [2.76, 7.295, 2.186], [6.705, 6.84, 0.78], [1.341, 4.824, 1.864], [9.188, 6.512, 10.033], [8.255, 8.732, 0.153], [8.467, 4.148, 8.083], [5.45, 0.405, 9.424], [9.898, 3.466, 2.17], [3.657, 1.9, 2.753], [7.923, 10.427, 6.007]], "Zr": [[2.611, 5.746, 0.535], [6.466, 4.021, 7.74], [0.871, 10.632, 4.73], [4.17, 10.592, 2.304], [10.277, 8.382, 10.315], [1.958, 2.877, 2.174], [6.529, 6.309, 5.177], [10.133, 5.174, 0.931], [1.476, 8.578, 7.482], [1.003, 3.075, 5.514], [10.598, 6.392, 4.612], [4.886, 7.312, 2.328], [8.645, 8.347, 6.394], [4.179, 6.138, 8.479], [4.284, 1.818, 5.894], [4.256, 8.694, 5.674], [6.524, 10.569, 7.802], [4.566, 2.245, 9.866], [1.51, 0.527, 9.96], [7.5, 0.207, 4.044]]}}, "structure_relaxed_by_dft": {"cubic_cell_side_angstrom": 10.644, "positions_angstrom": {"Hf": [[5.634, 2.594, 2.969], [6.305, 4.652, 0.482], [9.777, 1.467, 2.177], [8.087, 7.745, 2.044], [9.693, 0.48, 7.578], [8.771, 2.742, 9.69], [8.448, 4.119, 3.604], [1.776, 3.575, 8.741], [7.312, 7.503, 9.419], [9.889, 5.649, 8.127], [4.23, 9.344, 9.894]], "Nb": [[1.276, 8.478, 2.177], [3.45, 4.95, 5.193]], "O": [[6.628, 3.107, 9.606], [0.774, 6.866, 0.659], [0.494, 4.203, 7.241], [8.287, 4.3, 0.344], [1.328, 9.397, 0.438], [6.182, 5.725, 9.184], [4.473, 9.054, 3.701], [2.756, 1.772, 8.741], [2.34, 5.482, 9.103], [2.627, 9.664, 8.713], [10.183, 4.364, 4.698], [0.872, 1.452, 1.032], [4.786, 10.408, 6.579], [7.373, 9.187, 3.091], [8.534, 7.04, 4.825], [2.288, 9.315, 5.68], [5.706, 8.582, 8.711], [3.302, 7.454, 7.15], [6.575, 6.776, 3.24], [4.454, 5.483, 1.379], [7.405, 4.463, 5.368], [4.387, 4.049, 8.869], [4.76, 3.563, 4.623], [0.056, 1.834, 8.872], [10.418, 6.956, 6.487], [7.988, 2.142, 3.412], [3.761, 7.306, 10.091], [8.112, 6.718, 7.601], [2.341, 1.3, 5.492], [9.594, 0.033, 3.648], [2.023, 10.098, 2.921], [10.474, 1.475, 6.036], [5.203, 2.96, 0.974], [2.894, 3.663, 6.616], [3.459, 0.447, 0.314], [0.115, 9.931, 8.902], [8.202, 9.229, 8.23], [0.566, 8.194, 3.936], [9.211, 5.983, 2.638], [9.997, 8.516, 1.766], [5.996, 0.677, 2.331], [2.608, 3.447, 0.146], [8.808, 1.372, 0.477], [5.588, 2.186, 7.391], [0.487, 7.327, 8.734], [6.734, 4.278, 2.516], [1.864, 5.935, 5.229], [6.344, 8.151, 6.026], [10.624, 4.253, 9.758], [8.034, 1.297, 8.294], [10.443, 9.535, 6.368], [4.443, 6.537, 4.517], [5.166, 5.394, 6.671], [0.741, 1.882, 3.594], [2.346, 3.846, 4.024], [5.731, 1.251, 4.675], [4.847, 8.988, 1.148], [2.756, 7.276, 2.18], [6.664, 6.822, 0.775], [1.332, 4.808, 1.853], [9.148, 6.506, 9.996], [8.213, 8.712, 0.154], [8.471, 4.123, 8.066], [5.453, 0.379, 9.414], [9.856, 3.466, 2.163], [3.655, 1.888, 2.761], [7.923, 10.417, 6.026]], "Zr": [[2.606, 5.733, 0.529], [6.473, 4.014, 7.707], [0.865, 10.608, 4.711], [4.155, 10.563, 2.304], [10.235, 8.385, 10.284], [1.964, 2.865, 2.166], [6.526, 6.3, 5.18], [10.109, 5.16, 0.917], [1.455, 8.547, 7.457], [0.991, 3.086, 5.487], [10.587, 6.379, 4.59], [4.88, 7.29, 2.306], [8.628, 8.333, 6.371], [4.183, 6.132, 8.47], [4.256, 1.795, 5.916], [4.237, 8.666, 5.661], [6.511, 10.514, 7.782], [4.568, 2.225, 9.826], [1.509, 0.538, 9.925], [7.469, 0.211, 4.049]]}}, "run_times": ["melt and quench on the learned potential PET-MAD-S 1.6 (with VASP's single points, to correct its pressure), 6 runs (100 to 104 atoms): 7,300 to 7,951 s each on 4 vCPUs (AMD EPYC).", "r²SCAN+rVV10 relaxation in VASP, 6 runs (100 to 104 atoms): 405 to 1,058 s each on 16 vCPUs (AMD EPYC, Intel Xeon).", "r²SCAN response to a field in VASP, 4 runs (100 to 104 atoms): 2,200 to 3,147 s each on 16 vCPUs (AMD EPYC).", "r²SCAN+rVV10 force constants in VASP, 4 runs (100 to 104 atoms): 587 to 880 s each on 16 vCPUs (AMD EPYC, Intel Xeon).", "r²SCAN+rVV10 elastic constants in VASP, 6 runs (100 to 104 atoms): 983 to 1,714 s each on 16 vCPUs (AMD EPYC, Intel Xeon).", "HSE06 levels in VASP, 4 runs (100 to 104 atoms): 319 to 620 s each on 16 vCPUs (AMD EPYC).", "r²SCAN optical spectrum in VASP, 4 runs (100 to 104 atoms): 980 to 1,721 s each on 16 vCPUs (AMD EPYC)."]}